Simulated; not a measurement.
{"formula": "BaSrPt2Ga4", "space_group": "Amm2", "property": "Bader charges", "method": {"name": "r²SCAN, with Bader's analysis of the density", "program": "our DFT code", "known_error": "In our tests on over 100 crystals, our DFT code's and VASP's mean charges of an element differed by 0.01 e in the median, and by about 0.3 e at most, in perchlorates, where our DFT code's match a calculation with all the electrons."}, "notes": ["Sites are numbered by element in the order of the structure's list, and are given only where an element's atoms differ by 0.05 e or more.", "A Bader charge is not an oxidation state: in a salt it's usually smaller, and in an alloy it also counts how the atoms share the space.", "Our own script averages the atoms' charges, and gives any maximum of the density on a bond between two like atoms of a non-metal or metalloid to those atoms.", "Electrons between the atoms, as in an electride, count as an atom's unless the density has a maximum there.", "The values leave out spin–orbit coupling."], "values": {"mean_charges_e": {"Ba": 1.23, "Sr": 1.4, "Pt": -1.48, "Ga": 0.08}, "charges_of_unlike_sites_e": {"Pt1": -1.41, "Pt2": -1.54}, "mean_basin_volumes_Å3": {"Ba": 26.9, "Sr": 20.5, "Pt": 26.2, "Ga": 20.7}}, "structure": {"cell": {"a": 7.432, "b": 4.206, "c": 11.682}, "sites": [["Ba", "2a", 0, 0, 0], ["Sr", "2b", 0.5, 0, 0.0998], ["Pt", "2a", 0, 0, 0.2715], ["Pt", "2b", 0.5, 0, 0.8287], ["Ga", "4c", 0.1958, 0, 0.7239], ["Ga", "4c", 0.3119, 0, 0.3727]], "relaxed_in": "r²SCAN", "starting_structure": "a calculated one from the Open Quantum Materials Database"}, "ground_state": {"method": "r²SCAN", "program": "our DFT code", "energy_above_hull_meV_per_atom": 32, "magnetic_order": "none"}, "run_times": {"this_property": ["Our DFT code, r²SCAN single point with Bader charges (8 atoms, 540 k-points): 50 s on 4 vCPUs (AMD EPYC)."]}}